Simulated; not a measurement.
{"formula": "MgTiV(PO4)3", "space_group": "Cc", "property": "Bader charges", "method": {"name": "r²SCAN+U (U = 1.4 eV on Ti and 1 eV on V), with Bader's analysis of the density", "program": "our DFT code", "known_error": "In our tests on over 100 crystals, our DFT code's and VASP's mean charges of an element differed by 0.01 e in the median, and by about 0.3 e at most, in perchlorates, where our DFT code's match a calculation with all the electrons."}, "notes": ["Sites are numbered by element in the order of the structure's list, and are given only where an element's atoms differ by 0.05 e or more.", "A Bader charge is not an oxidation state: in a salt it's usually smaller, and in an alloy it also counts how the atoms share the space.", "Our own script averages the atoms' charges, and gives any maximum of the density on a bond between two like atoms of a non-metal or metalloid to those atoms.", "The remaining notes are on the crystal's structure and ground state.", "The crystal's structure is within 0.1 Å of space group R3c.", "In our tests on oxides, the gap in r²SCAN with a U missed measured ones by 0.5 eV on average, and was about as often too wide as too narrow.", "r²SCAN+U can choose the wrong magnetic order, or give one to a crystal that really has none.", "With a U, an order of the d orbitals can distort a crystal far more than it really does."], "caution": "The crystal's structure or ground state is in some doubt; see the notes after the results.", "values": {"mean_charges_e": {"Mg": 1.8, "Ti": 2.47, "V": 2.08, "P": 3.91, "O": -1.51}, "charges_of_unlike_sites_e": {"O1": -1.54, "O2": -1.53, "O3": -1.43, "O4": -1.54, "O5": -1.43, "O6": -1.51, "O7": -1.43, "O8": -1.5, "O9": -1.56, "O10": -1.52, "O11": -1.55, "O12": -1.53}, "mean_basin_volumes_Å3": {"Mg": 5.2, "Ti": 6.9, "V": 7.8, "P": 2.8, "O": 15.5}}, "structure": {"cell": {"a": 14.526, "b": 8.54, "c": 8.464, "beta": 124.4}, "sites": [["Mg", "4a", 0, 0.2494, 0], ["Ti", "4a", 0.1461, 0.25, 0.8552], ["V", "4a", 0.3608, 0.2481, 0.6413], ["P", "4a", 0.1064, 0.3987, 0.456], ["P", "4a", 0.2522, 0.0446, 0.2459], ["P", "4a", 0.4005, 0.3962, 0.0448], ["O", "4a", 0.0186, 0.3261, 0.26], ["O", "4a", 0.086, 0.4223, 0.9439], ["O", "4a", 0.0961, 0.3426, 0.6192], ["O", "4a", 0.1577, 0.1491, 0.0873], ["O", "4a", 0.1939, 0.0609, 0.813], ["O", "4a", 0.2186, 0.3558, 0.4987], ["O", "4a", 0.2852, 0.3482, 0.0002], ["O", "4a", 0.3057, 0.0547, 0.6715], ["O", "4a", 0.3441, 0.1484, 0.4048], ["O", "4a", 0.4131, 0.3376, 0.8914], ["O", "4a", 0.4185, 0.4253, 0.5595], ["O", "4a", 0.486, 0.3227, 0.2439]], "relaxed_in": "r²SCAN+U (U = 1.4 eV on Ti and 1 eV on V)", "starting_structure": "a calculated one from the Materials Project"}, "ground_state": {"method": "r²SCAN+U", "program": "our DFT code", "energy_above_hull_meV_per_atom": 9, "magnetic_order": "ferromagnetic", "kind_of_order_is_decided_in_this_method": false}, "notes_on_the_results": {"notes": ["The remaining notes are on the crystal's structure and ground state.", "The crystal's relaxation began in space group R3c with 36 atoms in the primitive cell, and didn't keep that symmetry.", "The magnetic order is undecided, since the lowest states are too close to rank with confidence.", "The gap depends on the order: in r²SCAN+U and on the same k-points, another state, with opposed spins and no net moment, has a gap that is 0.09 eV wider."]}, "run_times": {"this_property": ["Our DFT code, r²SCAN+U single point with Bader charges (36 atoms, 128 k-points, spin-polarised): 2.7 min on 16 vCPUs (AMD EPYC)."]}}